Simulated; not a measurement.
{"formula": "Ba3Te4O11", "space_group": "P-1", "property": "lattice thermal conductivity", "of": {"temperature_K": 300}, "method": {"name": "the phonons' Boltzmann equation with three-phonon, four-phonon and isotope scattering, and wave-like tunnelling between branches, on forces from r²SCAN", "program": "The DFT code, phono3py 4.13 and FourPhonon 1.3, with our own scripts for the force constants", "known_error": "In our test of r²SCAN near 300 K on 7 crystals with such strongly damped phonons, it was typically a factor of 1.4 from the measured value, and mostly too low."}, "notes": ["The conductivity is a mean over directions, for the perfect lattice as it is at 0 K, whether or not that survives to this temperature.", "The force constants were fitted to the forces in 142 randomly displaced supercells, with Born charges found by perturbation theory with r²SCAN.", "The strongest bonds set the cubic forces' share, which says little of a loosely held atom.", "The carriers' medians are weighted by the heat that each mode carries, and that of the free path needn't be the product of the other two. These medians follow whichever modes still carry the heat, so more scattering can raise them.", "Branches are counted from the lowest at each wavevector.", "The phonons' mesh has 125 wavevectors, and a listed mode's share of the heat is that of all its equivalent wavevectors together. The modes nearest Γ also stand for the longer waves that the mesh misses, so their shares, and those of the lowest frequencies, depend on the mesh. The four-phonon rates are sampled at random, so the lifetime and share of a mode that is scattered mostly that way can be far off.", "Tunnelling between branches is in the conductivity, and is left out of the shares of the heat and of the medians.", "An element's sites are numbered in the order in which the structure lists them.", "Wavevectors q are in the reciprocal axes of the conventional cell.", "The values leave out spin–orbit coupling.", "The remaining notes are on the crystal's structure and ground state.", "The gap in r²SCAN is typically 20 to 30% too narrow, by our tests."], "caution": "Some of these results are doubtful; see the notes after them.", "values": {"conductivity_W_per_m_K": 0.77, "conductivity_by_axis_W_per_m_K": {"a": 0.85, "b": 0.68, "c": 0.72}, "principal_conductivities_W_per_m_K": [0.6, 0.73, 1.0], "isotopically_pure_conductivity_W_per_m_K": 0.77, "conductivity_in_100_nm_grains_W_per_m_K": 0.7, "conductivity_by_axis_within_one_100_nm_grain_W_per_m_K": {"a": 0.77, "b": 0.61, "c": 0.64}, "frequency_below_which_heat_is_carried_in_100_nm_grains_cm-1": {"50%": 29, "90%": 177}, "percent_of_heat_by_the_lowest_three_branches_in_100_nm_grains": 65, "lattice_thermal_diffusivity_mm2_per_s": 0.43, "isochoric_heat_capacity_MJ_per_m3_K": 1.81, "heat_carriers": {"median_free_path_nm": 13, "median_speed_km_per_s": 1.6, "median_lifetime_ps": 6.0, "percent_of_heat_capacity_that_carries_half_the_heat": 0.45}, "frequency_below_which_heat_is_carried_cm-1": {"50%": 26, "90%": 135}, "percent_of_heat_by_frequency_cm-1": {"0 to 50": 75, "50 to 100": 12, "100 to 150": 4, "150 to 200": 2, "200 to 250": 1, "250 to 300": 1, "300 to 350": 2, "over 350": 5}, "percent_of_heat_by_branch": {"1": 22, "2": 33, "3": 15, "4": 2, "5": 2, "6": 1, "7 to 108": 24}, "modes_that_carry_the_most_heat": [{"branch": 2, "at": "q = (0, 0, 1/5)", "equivalent_wavevectors": 2, "frequency_cm-1": 13, "speed_km_per_s": 1.8, "lifetime_ps": 34, "percent_of_heat": 4.2}, {"branch": 2, "at": "q = (0, 1/5, 0)", "equivalent_wavevectors": 2, "frequency_cm-1": 15, "speed_km_per_s": 2.1, "lifetime_ps": 24, "percent_of_heat": 3.9}, {"branch": 3, "at": "q = (1/5, 0, −1/5)", "equivalent_wavevectors": 2, "frequency_cm-1": 26, "speed_km_per_s": 2.7, "lifetime_ps": 10, "percent_of_heat": 3.4}, {"branch": 2, "at": "q = (0, 1/5, −1/5)", "equivalent_wavevectors": 2, "frequency_cm-1": 19, "speed_km_per_s": 2.1, "lifetime_ps": 20, "percent_of_heat": 3.4}, {"branch": 1, "at": "q = (1/5, 0, 0)", "equivalent_wavevectors": 2, "frequency_cm-1": 16, "speed_km_per_s": 1.8, "lifetime_ps": 21, "percent_of_heat": 2.9}, {"branch": 2, "at": "q = (1/5, 0, −1/5)", "equivalent_wavevectors": 2, "frequency_cm-1": 18, "speed_km_per_s": 1.9, "lifetime_ps": 18, "percent_of_heat": 2.8}, {"branch": 2, "at": "q = (−1/5, 1/5, 1/5)", "equivalent_wavevectors": 2, "frequency_cm-1": 20, "speed_km_per_s": 2.2, "lifetime_ps": 14, "percent_of_heat": 2.7}, {"branch": 1, "at": "q = (1/5, 0, −1/5)", "equivalent_wavevectors": 2, "frequency_cm-1": 15, "speed_km_per_s": 1.6, "lifetime_ps": 21, "percent_of_heat": 2.6}], "heat_capacity_weighted_anharmonic_linewidth_percent_of_frequency": 5.2, "cubic_forces_at_classical_thermal_displacements_percent_of_harmonic": 18, "four_phonon_percent_of_heat_carrying_phonons_scattering": 22, "tunnelling_percent_of_conductivity": 44}, "structure": {"cell": {"a": 7.948, "b": 9.518, "c": 10.079, "alpha": 97.93, "beta": 110.9, "gamma": 103.06}, "sites": [["Ba", "2i", 0.1416, 0.4089, 0.1767], ["Ba", "2i", 0.2839, 0.5432, 0.6269], ["Ba", "2i", 0.3097, 0.015, 0.1131], ["Te", "2i", 0.0497, 0.7596, 0.2829], ["Te", "2i", 0.0776, 0.8773, 0.7029], ["Te", "2i", 0.4391, 0.1935, 0.5387], ["Te", "2i", 0.4716, 0.3078, 0.943], ["O", "2i", 0.0039, 0.0573, 0.1535], ["O", "2i", 0.0581, 0.6771, 0.1082], ["O", "2i", 0.0657, 0.602, 0.3721], ["O", "2i", 0.1474, 0.2787, 0.4129], ["O", "2i", 0.2097, 0.7601, 0.8051], ["O", "2i", 0.264, 0.3518, 0.8104], ["O", "2i", 0.334, 0.8658, 0.3606], ["O", "2i", 0.4, 0.3156, 0.1], ["O", "2i", 0.405, 0.1023, 0.8787], ["O", "2i", 0.4612, 0.6075, 0.3608], ["O", "2i", 0.4817, 0.2069, 0.372]], "relaxed_in": "r²SCAN", "starting_structure": "a measured one from the Crystallography Open Database"}, "ground_state": {"method": "r²SCAN", "program": "dft", "energy_above_hull_meV_per_atom": 0, "magnetic_order": "none"}, "notes_on_the_results": {"notes": ["The direction of the lowest principal value lies 40° from the normal to a and c.", "The conductivity would be 18% higher without four-phonon scattering, and unchanged in the relaxation-time approximation.", "Our own correction for the longest sound waves, which phono3py's mesh samples poorly, gives 12% of the conductivity.", "The grains' walls are taken to scatter every phonon. The conductivity in grains includes 0.34 W/(m K) of tunnelling, which was calculated again with the walls' scattering added to the modes' widths. The values by axis within one grain include tunnelling.", "Tunnelling isn't calculated again for the mean values without four-phonon scattering and with one isotope of each element, but is held at 0.34 W/(m K).", "By the fitted force constants, the lowest optical mode at Γ is 32 cm⁻¹, with 36% of its kinetic energy on Ba (23% on Ba3 and 12% on Ba1), 36% on O (10% on O10) and 29% on Te (15% on Te4); and the lowest mode of the waves that double the cell, at q = (0, 0, 1/2), is 20 cm⁻¹, with 42% of its kinetic energy on Ba (23% on Ba1 and 11% on Ba2), 36% on Te (16% on Te4) and 23% on O. Under 40 cm⁻¹ the fit can be off by tens of cm⁻¹, and can hide a weak instability. A mode can be low because its atoms are heavy, so these shares needn't show which atom is held most loosely.", "At 300 K its phonons are strongly damped. Heat then also shifts their frequencies, which is left out, and can change the value by a third or more.", "A separate calculation of its harmonic spectrum, by frozen waves, found no imaginary mode at its own wavevectors."]}, "run_times": {"this_property": ["Drawing of randomly displaced supercells: 8 s on 4 vCPUs (AMD EPYC).", "r²SCAN single point, 146 runs: from 7 s (108 atoms, 2 k-points) to 2.0 min (180 atoms, 4 k-points) on 16 vCPUs, summing to 59 min.", "r²SCAN DFPT permittivity and Born charges with their ground state (36 atoms, 18 k-points, further k-points of its own for the field's response): 83 s on 16 vCPUs (Intel Xeon Platinum 8175M).", "phono3py and FourPhonon, phonon Boltzmann transport with three-phonon scattering and randomly sampled four-phonon processes, after a fit of force constants to given forces (36 atoms, 125 three-phonon q-points): 42 min on 32 vCPUs (Intel Xeon).", "Together these used 39 vCPU-hours."]}}